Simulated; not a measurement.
{"formula": "FeCo5", "space_group": "C2/m", "property": "magnetic ground state among collinear orders", "method": {"name": "r²SCAN", "program": "dft", "known_error": "On metals of V to Ni other than oxides and halides in our tests, it told rightly whether a magnet has a net moment or is an antiferromagnet in 82 of 96, made strong magnets' net moments 14% too large on average, and gave moments to 13 of 22 that have no magnetic order. Its competing phases and elements may have used one too. Put on one zero, their energies agreed within 0.13 meV per atom in nine of ten, but about one magnetic run in fifty ended in another state."}, "notes": ["The moments are spins alone, and a site's is that within a sphere whose radius is about 0.4 of its atom's shortest bond.", "A label such as Co1 counts that element's sites, in the structure's order.", "Moments that are too large can reverse the polarisation's sign, as they do in iron.", "r²SCAN puts the magnetic metals Cr, Fe and Co too low in energy beside many of their compounds, so one that has been made can seem unstable, most of all where that element is among its competing phases.", "In our tests r²SCAN made most magnetic metals' net moments too large, a few by over half. A weak moment can be several times too large, and even a large one may not be real."], "caution": "Some of these results are doubtful; see the notes after them.", "structure": {"cell": {"a": 4.32, "b": 7.504, "c": 4.314, "beta": 109.56}, "sites": [["Fe", "2a", 0, 0, 0], ["Co", "2d", 0, 0.5, 0.5], ["Co", "4g", 0, 0.3337, 0], ["Co", "4h", 0, 0.169, 0.5]], "relaxed_in": "r²SCAN", "starting_structure": "a calculated one from the Alexandria database"}, "values": {"magnetic_order": "ferromagnetic", "kind_of_order_is_decided_in_this_method": true, "net_moment_μB_per_formula_unit": 11.86, "magnetisation_T": 2.1, "site_moments_μB": {"Fe": 2.89, "Co1": 1.92, "Co2": 1.94, "Co3": 1.93}, "spin_polarisation_at_fermi_level_percent": -63, "list_of_orders": [{"order": "parallel spins", "energy_meV_per_magnetic_atom": 0}, {"order": "spins opposed in none of the Co3–Co3 pairs at 2.48 Å, none of the Co1–Co3 pairs at 2.48 Å, half of the Co2–Co3 pairs at 2.49 Å, half of the Co1–Fe pairs at 2.49 Å and none of the Co2–Fe pairs at 2.50 Å", "energy_meV_per_magnetic_atom": 203}, {"order": "Co opposed to Fe (spins opposed in none of the Co3–Co3 pairs at 2.48 Å, none of the Co1–Co3 pairs at 2.48 Å, none of the Co2–Co3 pairs at 2.49 Å, all of the Co1–Fe pairs at 2.49 Å and all of the Co2–Fe pairs at 2.50 Å)", "energy_meV_per_magnetic_atom": 222}, {"order": "spins opposed in all of the Co3–Co3 pairs at 2.48 Å, all of the Co1–Co3 pairs at 2.48 Å, half of the Co2–Co3 pairs at 2.49 Å, none of the Co1–Fe pairs at 2.49 Å and 1/3 of the Co2–Fe pairs at 2.50 Å", "energy_meV_per_magnetic_atom": 242}]}, "ground_state": {"method": "r²SCAN", "program": "dft", "energy_above_hull_meV_per_atom": 71}, "notes_on_the_results": {"notes": ["By their coarse meshes of k-points, the list's energies can be several meV off.", "The polarisation is averaged over about 0.1 eV, and is negative since it favours the minority spin.", "Another structure of this formula, one from Alexandria in space group Cmmm, lies 12 meV per atom below the crystal.", "This is the lowest state found from 33 collinear starts. The list's distances and energies, per Fe or Co atom, are from rougher runs with fewer k-points, on the structure relaxed from parallel spins. With the two compared states relaxed and with the full k-points, the best other state lies 181 meV per Fe or Co atom higher. The list leaves out further states, from +238 up."]}}